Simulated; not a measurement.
{"formula": "Ti3Ir2Au3", "space_group": "P-62m", "property": "Mössbauer parameters", "of": {"nucleus": "197Au"}, "method": {"name": "r²SCAN", "program": "dft", "known_error": "Those of linear gold(I) were 11 to 38% too small, and those of square-planar gold(III) up to 1.9 mm/s off, most of all where the measured one is near zero."}, "notes": ["Spin–orbit coupling is left out, which can move the gradients at and beside Ir and Au. In our tests it moved some heavy elements' by next to nothing, and Bi's in Bi₂Se₃ by over half.", "The line was fitted to shifts from −1.47 to +2.45 mm/s, so one outside that range may be further off."], "structure": {"cell": {"a": 7.145, "c": 2.95}, "sites": [["Ti", "3f", 0.4121, 0, 0], ["Ir", "2d", "1/3", "2/3", 0.5], ["Au", "3g", 0.7706, 0, 0.5]], "relaxed_in": "r²SCAN", "starting_structure": "a guess, made by putting other elements into a known structure and scaling its cell"}, "values": {"sites": {"Au": {"isomer_shift_mm_per_s": null, "quadrupole_splitting_mm_per_s": 2.15, "Vzz_1e21_V_per_m2": 19.7, "asymmetry": 0.41, "Vzz_axis": "along c (towards a neighbouring Au)"}}}, "ground_state": {"method": "r²SCAN", "program": "dft", "energy_above_hull_meV_per_atom": 24, "magnetic_order": "none"}, "notes_on_the_results": {"notes": ["The parameters are for atoms at rest. Velocities are for the γ ray of 77.3 keV. The splitting has the sign of eQVzz, for the ground level's tabulated quadrupole moment Q of +547 mb (Stone, IAEA, INDC(NDS)-0833, 2021).", "At Au the isomer shift comes out as +2.87 mm/s.", "By Löwdin's projections in the DFT code, Au's d orbitals hold 9.63 electrons, and dxy + dx²−y² − (dxz + dyz)/2 − dz² is −0.05, with z along the axis of Vzz. These counts move charge from anions to cations, so they compare only between sites with like neighbours, and to about 0.03 electron. A positive imbalance makes Vzz more positive, but uneven p orbitals, which aren't counted, often outweigh it.", "The isomer shift is against a source in Pt, from the density at the nucleus by a straight line that is fitted to the measured shifts of 12 sites. It misses those by nearly a fifth of their range, so the shift isn't given as a value."]}, "run_times": {"this_property": ["r²SCAN single point with electric field gradients (8 atoms, 4,032 k-points): 92 s on 4 vCPUs (Intel Xeon).", "r²SCAN single point with electric field gradients on a coarser k-mesh as a check (8 atoms, 1,782 k-points): 58 s on 4 vCPUs (Intel Xeon).", "r²SCAN single point (8 atoms, 833 k-points): 30 s on 4 vCPUs (AMD EPYC).", "Together these used 12 vCPU-minutes."]}}